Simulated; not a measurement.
{"formula": "CuTaO3F", "space_group": "P-1", "property": "band gap", "method": {"name": "HSE06, without phonons or spin–orbit coupling, but for the values that name the coupling", "program": "dft", "known_error": "In our tests on nine magnetic oxides of copper, HSE06's gap was always wider than the measured one, by 1.4 eV on average."}, "notes": ["Whether the gap is direct is judged in the zone of the magnetic cell, which is twice as large as the crystal's primitive cell and folds its bands.", "Excitations within a partly filled d shell can absorb light far below this gap.", "That is with the moments along c, and is only an estimate, since a magnet's band edges may be other states in the two methods.", "The remaining notes are on the crystal's structure and ground state.", "r²SCAN can choose the wrong magnetic order, or give one to a crystal that really has none."], "structure": {"cell": {"a": 3.791, "b": 6.617, "c": 6.583, "alpha": 66.67, "beta": 86.54, "gamma": 81.37}, "sites": [["Cu", "2i", 0.2142, 0.3578, 0.1912], ["Ta", "2i", 0.2364, 0.1621, 0.781], ["O", "2i", 0.1773, 0.3944, 0.8886], ["O", "2i", 0.225, 0.3096, 0.4882], ["O", "2i", 0.2513, 0.9169, 0.144], ["F", "2i", 0.3335, 0.8535, 0.7586]], "relaxed_in": "r²SCAN", "starting_structure": "a calculated one from the Open Quantum Materials Database"}, "values": {"band_gap_eV": 4.21, "gap_type": "indirect", "least_direct_gap_eV": 4.32, "band_gap_with_spin_orbit_eV": 4.19, "sizes_of_the_largest_moments_within_atomic_spheres_μB": {"Cu": 0.77, "O": 0.11}}, "ground_state": {"method": "r²SCAN", "program": "dft", "energy_above_hull_meV_per_atom": 51, "band_gap_eV": 1.81, "band_gap_with_spin_orbit_eV": 1.8, "magnetic_order": "antiferromagnetic"}, "notes_on_the_results": {"notes": ["The gap with spin–orbit coupling is HSE06's, less the 0.02 eV that the coupling takes from the gap in r²SCAN on this structure."]}, "run_times": {"this_property": ["HSE06 single point with band energies (24 atoms, 30 k-points, bands at 11 k-points, spin-polarised): 1.7 min on 16 vCPUs (AMD EPYC)."]}}